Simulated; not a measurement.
{"formula": "FeNi2Al3", "space_group": "P4/mmm", "property": "magnetic moments under pressure", "method": {"name": "r²SCAN, from cells of slightly less and more volume with the shape and atoms relaxed, at 0 K", "program": "dft", "known_error": "In our tests of r²SCAN on three strongly magnetic metals, the net moment's fall with pressure was within 12% of the measured one in two of them, but three times too small in YFe₂, and in 29 crystals whose d ln m/d ln V was 1 or more, another meta-GGA found no magnetic order in half, and typically differed by a factor of two in the rest."}, "notes": ["The remaining notes are on the crystal's structure and ground state.", "r²SCAN puts the magnetic metals Cr, Fe and Co too low in energy beside many of their compounds, so one that has been made can seem unstable, most of all where that element is among its competing phases.", "r²SCAN can give a metal moments that are too large, or that the real one lacks, and can choose the wrong order."], "structure": {"cell": {"a": 2.891, "c": 8.471}, "sites": [["Fe", "1a", 0, 0, 0], ["Ni", "2g", 0, 0, 0.337], ["Al", "1d", 0.5, 0.5, 0.5], ["Al", "2h", 0.5, 0.5, 0.1628]], "relaxed_in": "r²SCAN", "starting_structure": "a calculated one from the Alexandria database"}, "values": {"log_moment_slope_with_log_volume": 4.36, "hydrostatic_bulk_modulus_GPa": 156}, "ground_state": {"method": "r²SCAN", "program": "dft", "energy_above_hull_meV_per_atom": 36, "magnetic_order": "antiferromagnetic"}, "notes_on_the_results": {"notes": ["With 2% less and more volume (steps of 0.02 in ln V), and the shape and atoms relaxed, in the same magnetic order, the pressure changes by +3.26 and −2.99 GPa, which is a bulk modulus of 156 GPa. Each 1% of volume changes a by 0.31% and c by 0.38%.", "The integral of the spin density's size, which is 0.30 μB per atom, changes by −9.03% when squeezed and by +8.40% when stretched, so d ln m/d ln V is 4.36."]}, "run_times": {"this_property": ["r²SCAN relaxation in a fixed cell, 5 runs (12 atoms, 576 k-points, spin-polarised): from 12 s (1 step) to 23 s (4 steps) on 16 vCPUs, summing to 86 s."]}}